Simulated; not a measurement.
{"formula": "Sr2Zn5Si", "space_group": "Cmcm", "property": "plasma frequency and Fermi velocity", "method": {"name": "r²SCAN", "program": "The DFT code and BoltzTraP2 26.3.1", "known_error": "In our tests on 28 metals, its plasma frequencies missed the measured ones by 13% in the median and were mostly too high, most of all in the magnets Fe and FeSn, at 1.7 and 2.6 times the measured."}, "notes": ["BoltzTraP2 interpolated the bands from 726 irreducible k-points. The sums over the Fermi surface are at 300 K, without spin–orbit coupling. The plasma frequency is Drude's, unscreened. All electrons are taken to have one mean free path λ, which isn't calculated. Correlations that make electrons heavier are left out.", "These are the figures of the magnetic order that is given, and can change much with that order."], "caution": "The crystal's structure or ground state is in some doubt; see the notes after the results.", "structure": {"cell": {"a": 4.593, "b": 16.314, "c": 8.945}, "sites": [["Sr", "4a", 0, 0, 0], ["Sr", "4c", 0, 0.2047, 0.25], ["Zn", "4c", 0, 0.4088, 0.25], ["Zn", "8f", 0, 0.1848, 0.6086], ["Zn", "8f", 0, 0.3505, 0.5184], ["Si", "4c", 0, 0.5622, 0.25]], "relaxed_in": "r²SCAN", "starting_structure": "a calculated one from the Alexandria database"}, "values": {"plasma_frequency_eV": 3.18, "rms_fermi_velocity_1e5_m_per_s": 3.7, "resistivity_times_mean_free_path_1e-16_ohm_m2": 20.1, "lowest_plasma_frequency_eV": 2.76, "highest_plasma_frequency_eV": 3.69, "resistivity_times_mean_free_path_along_best_axis_1e-16_ohm_m2": 15.9, "resistivity_times_mean_free_path_along_worst_axis_1e-16_ohm_m2": 26.7, "spin_polarisation_of_current_percent": 2}, "ground_state": {"method": "r²SCAN", "program": "dft", "energy_above_hull_meV_per_atom": 72, "magnetic_order": "ferromagnetic", "kind_of_order_is_decided_in_this_method": false}, "notes_on_the_results": {"notes": ["The plasma frequency is 3.69 eV along c, 3.01 along a and 2.76 along b, with a root mean square of 3.18.", "The resistivity times λ is 15.9 × 10⁻¹⁶ Ω m² along c, 20.5 along a and 26.7 along b, with a harmonic mean of 20.1.", "The mean plasma frequency is 2.27 eV for the majority spin and 2.22 eV for the minority spin, which add in squares. In these sums the two spins have 0.29 and 0.30 states per eV and atom, with root-mean-square velocities of 3.74 and 3.65 × 10⁵ m/s. With one relaxation time, the current's spin polarisation is 2%, in favour of the majority spin.", "The remaining notes are on the crystal's structure and ground state.", "The magnetic order is undecided, since no order with opposed spins was tried. DFT often gives a metal weak moments that the real one lacks, so this one's may not be real."]}, "run_times": {"this_property": ["r²SCAN single point with band energies, 7 runs (16 atoms, 270 k-points, spin-polarised): from 61 s (bands at 120 k-points) to 4.1 min (bands at 308 k-points) on 16 vCPUs, summing to 14 min.", "BoltzTraP2, band interpolation and Boltzmann transport, 4 runs (16 atoms): from 4 s (16 bands, 56 irreducible k-points) to 7 s (17 bands, 726 irreducible k-points) on 4 vCPUs (Intel Xeon), summing to 20 s.", "Together these used 3.7 vCPU-hours."]}}